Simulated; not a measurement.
{"step": "Cu(CH3CH(CH2)CH3)* → Cu* + CH3CH(CH2)CH3*", "abbreviations": {"CH3CH(CH2)CH3": "isobutyl, C4H9"}, "face": "θ-CuAl₂(101)", "about": "Part of a network of reactions for the thermal atomic layer deposition of CuAl2 on itself. The slab was cut from the crystal at rev-vdW-DF2's lattice (a = 6.044, c = 4.870 Å), and is 6.3 Å thick, with its lowest 42% of atoms held and Al and Cu outermost. In rev-vdW-DF2 its surface energy is 20% above that of the lowest face that was tried, (001), at chemical potentials midway between those of the film's equilibria with its two neighbouring solids. By rev-vdW-DF2's static energies this ending would take up more Al even at the film's Al-poor limit, so a lone fragment here binds to a face that would probably be partly covered. The film is taken to be this form of the crystal, though it may grow in another, or be amorphous.", "method": "Plane-wave PAW DFT in our DFT code. rev-vdW-DF2 made the structures and vibrations, from starts that learned potentials proposed, and r²SCAN+rVV10, optB88-vdW and RPBE are single points on those structures. optB88-vdW is close kin to rev-vdW-DF2, so their agreement shows little, and RPBE has no dispersion, so it binds large fragments too weakly. A star marks what is adsorbed. Each fragment is alone in its cell on a clean face, where a film that grows is crowded and rough. Energies are electronic, with no zero-point energy unless they say so. The slab is Al48Cu24, with its lowest 30 atoms held, in a cell of 1.41 nm² by 25 Å, with a dipole correction. Its k-mesh is 2×2 shifted for structures and 3×3 shifted for energies, which are extrapolated from a Gaussian smearing of 0.2 eV. Each energy had a search for lower electronic states. rev-vdW-DF2's also tested for a magnet, and the other methods have spin only where it found one. Wavenumbers are with the slab held still, so by the reduced mass the stretch of a bond to one of its atoms is too low, by up to about half where that atom is much the lighter. Reactants and products are each at their lowest found, and apart, from runs that aren't among those timed here. Atoms count as bonded within 1.22 times the sum of their covalent radii plus 0.1 Å, and hollows of different stacking aren't told apart.", "search": "The learned potential PET-MAD began 18 scans and 40 guesses with the bonds half made, and refined the lowest. Another learned potential climbed from 32 copies of the lowest tops. DFT tried 4 of the lowest paths, and a lower one may exist. Moves between sites and conformers are taken to be faster than the step. One calculator jumped between all these structures, which is the likely cause of any warning on its trajectory's energy.", "known_errors": ["Against 15 barriers of small molecules on Ru, Rh, Ir and NiAl, derived from measurements (three are those of functionals that match molecular beams, one of them RPBE), the mean absolute error was 0.41 eV (46% of the mean size) in rev-vdW-DF2, 0.50 (55%) in r²SCAN+rVV10, 0.35 (39%) in optB88-vdW and 0.16 (18%) in RPBE. On average rev-vdW-DF2 put the 7 from the gas 0.56 eV (77%) too low, the 5 splittings on the surface 0.29 eV (31%) too low and the 3 recombinations 0.28 eV (22%) too high. In rev-vdW-DF2, 29 differences between them of over 0.2 eV (0.87 on average) were 58% off, and 86% had the right sign. So rev-vdW-DF2 missed our pass mark (0.2 eV and 25%, with differences under 50% off and 85% right in sign). RPBE met it. Trends between faces are barely tested. No measured case had a halogen, a precursor or a large ligand, or was on Mo or a silicide.", "In all 26 whole reactions that were checked against tabulated enthalpies (of metal halides, carbonyls and RuO₄), all four methods put the way from the gaseous precursor to the film too far uphill, by a mean 1.6 to 1.9 eV a molecule (47% to 57% of the mean size). Their spread doesn't show this error, and how it's shared among the steps is unknown.", "A random 162 steps were searched again on PET-MAD alone, about three times as hard and from another seed. In rev-vdW-DF2 its top was over 0.1 eV lower (about 14% of a typical barrier) in 24, and that much higher in 11. Only 10 of the lower ones were converged saddles that lead to the products, and those were at most 0.5 eV lower.", "As a test of the program alone, VASP made r²SCAN+rVV10 single points on the same structures for 1099 steps of smaller fragments without spin. Its barriers differed from our DFT code's by a mean 0.004 eV (0.6% of their mean size), and by at most 0.03."], "outcome": "On the lowest proposed path DFT couldn't converge this step's saddle, so the barrier is only an estimate, which may be too high or too low. The top is no stationary point: DFT relaxed it with its reacting coordinates held where PET-MAD's path was highest, and with springs on any other bond within the adsorbate that was about to part. ", "reaction_energy_eV": {"rev-vdW-DF2": -0.25, "r²SCAN+rVV10": -0.21, "optB88-vdW": -0.28, "RPBE": -0.43, "range": "0.22 eV, 75% of their mean size (0.07 eV without RPBE)", "signs": "agree"}, "in_rev-vdW-DF2": {"apart": {"Cu(CH3CH(CH2)CH3)*": "Cu to 5 Al and 1 Cu; C to 1 Al", "Cu*": "Cu to 5 Al and 1 Cu", "CH3CH(CH2)CH3*": "C to 1 Al"}, "at_the_top": {"bonds_to_the_slab_Å": {"Cu1–Al(s)": [2.39, 2.43, 2.51, 2.81, 2.86], "Cu1–Cu(s)": [2.52, 2.62], "C2–Al(s)": [1.98]}, "own_bonds_Å": {"C2–C5": 1.53, "C5–C7": 1.53, "C5–C11": 1.53}, "bader_charge_e": -1.56, "bader_charges_e": {"Cu1": -0.89, "C2": -0.65, "C5": 0.09, "C7": 0.01, "C11": 0.02}, "work_function_eV": {"clean": 4.6, "with_it": 4.44}, "d_band_centre_of_the_bonded_atoms_when_clean_eV": -3.54, "largest_move_of_a_slab_atom_Å": 1.03, "wavenumbers_cm-1": "38 46 49 88 92 113 129 188 237 254 337 359 407 509 611 791 895 939 950 990 992 1131 1164 1175 1276 1309 1342 1358 1380 1423 1432 1439 1448 2858 2888 2897 2905 2931 2968 2973 2996 2998"}}, "notes": ["In optB88-vdW, RPBE the top lies below the reactants or the products, so the barrier is only the rise to the higher of those."], "notes_on_the_results": {"doubts": ["The top moves an atom of the slab by 1.03 Å, so it doesn't simply lie on the face as that was cut."]}, "run_times": ["a search for a fragment's poses with the learned potential PET-MAD (86 atoms): 1,155 s on 16 vCPUs (Intel Xeon).", "a search for a step's saddles with the learned potential PET-MAD (86 atoms): 874 s on 16 vCPUs (AMD EPYC).", "rev-vdW-DF2 search for a saddle and its ends in our DFT code, with the learned potential PET-MAD choosing the steps, 2 runs (86 atoms): 371 to 1,526 s each on 16 vCPUs (AMD EPYC, Intel Xeon).", "rev-vdW-DF2 relaxation of a slab in our DFT code (72 atoms): 53 s on 16 vCPUs (Intel Xeon).", "rev-vdW-DF2 single point on a slab in our DFT code, with a search for lower electronic states, 3 runs (72 to 86 atoms): 18 to 692 s each on 16 vCPUs (AMD EPYC, Intel Xeon).", "r²SCAN+rVV10 single point on a slab in our DFT code, with a search for lower electronic states, 2 runs (72 to 86 atoms): 167 to 322 s each on 16 vCPUs (AMD EPYC, Intel Xeon).", "optB88-vdW single point on a slab in our DFT code, with a search for lower electronic states, 2 runs (72 to 86 atoms): 32 to 46 s each on 16 vCPUs (AMD EPYC, Intel Xeon).", "RPBE single point on a slab in our DFT code, with a search for lower electronic states, 2 runs (72 to 86 atoms): 27 to 134 s each on 16 vCPUs (AMD EPYC, Intel Xeon).", "searches for saddles and their ends with a learned potential, and not DFT (86 atoms): 30 s on one shared H100.", "rev-vdW-DF2 force constants of an adsorbate by finite differences in our DFT code, 3 runs (86 atoms): 417 to 630 s each on 16 vCPUs (AMD EPYC, Intel Xeon)."]}